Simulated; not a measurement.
{"formula": "Ba3HfNb4O15", "space_group": "P4bm", "property": "lattice thermal conductivity", "of": {"temperature_K": 300}, "method": {"name": "harmonic phonons by finite displacements in r²SCAN", "program": "Our DFT code for the forces and phonopy 4.13 for the interpolation, with our own scripts for the force constants and sums", "known_error": "In our tests of r²SCAN, 11 of 136 crystals with a measured structure had an imaginary mode, and in 7 crystals whose lowest mode was at 20i to 73i cm⁻¹, VASP's lay within 9 cm⁻¹ of it."}, "notes": ["The values leave out spin–orbit coupling.", "The remaining notes are on the crystal's structure and ground state.", "The gap in r²SCAN is typically 20 to 30% too narrow, by our tests."], "caution": "Some of these results are doubtful; see the notes after them.", "structure": {"cell": {"a": 12.655, "c": 4.063}, "sites": [["Ba", "2a", 0, 0, 0], ["Ba", "4c", 0.168, 0.668, -0.0065], ["Hf", "2b", 0.5, 0, 0.4795], ["Nb", "8d", 0.0757, 0.2137, 0.5189], ["O", "2b", 0.5, 0, 0.9784], ["O", "4c", 0.2818, 0.7818, 0.4785], ["O", "8d", 0.0099, 0.6637, 0.4767], ["O", "8d", 0.0672, 0.8621, 0.479], ["O", "8d", 0.0804, 0.2058, 0.9762]], "relaxed_in": "r²SCAN", "starting_structure": "a calculated one from the Materials Project"}, "values": {"conductivity_W_per_m_K": null}, "ground_state": {"method": "r²SCAN", "program": "our DFT code", "energy_above_hull_meV_per_atom": 25, "magnetic_order": "none"}, "notes_on_the_results": {"notes": ["No conductivity was calculated, since the Boltzmann equation needs every phonon to be real.", "There are imaginary modes at 4 of the 6 wavevectors that were calculated. The lowest calculated mode is 35i cm⁻¹ at Z. It has 61% of its kinetic energy on O and 39% on Ba. O moves furthest. So the crystal would distort at 0 K, unless zero-point motion prevents it. Heat can make such a structure stable, which harmonic phonons can't show."]}, "run_times": {"this_property": ["Our DFT code, r²SCAN single point (46 atoms, 32 k-points): 42 s on 4 vCPUs (AMD EPYC).", "Our DFT code, r²SCAN single point, 165 runs: from 17 s (46 atoms, 32 k-points) to 2.0 min (92 atoms, 16 k-points) on 16 vCPUs, summing to 2.2 h.", "Our DFT code, r²SCAN DFPT permittivity and Born charges with their ground state (46 atoms, 32 k-points, further k-points of its own for the field's response): 60 s on 16 vCPUs (AMD EPYC).", "phonopy, phonon spectrum and thermal properties from given force constants (46 atoms): 7 s on 4 vCPUs (AMD EPYC).", "phonopy, phonon density of states from given force constants (46 atoms): 3 s on 4 vCPUs (AMD EPYC).", "Together these used 36 vCPU-hours."]}}